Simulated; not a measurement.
{"formula": "CaSiO3", "space_group": "P-1", "property": "point defect", "of": {"defect": "interstitial O"}, "method": {"name": "HSE06 supercell at one k-point, with the atoms held where r²SCAN left them after a search in PBEsol, and corrected for its size", "program": "VASP 6.6.1, with our DFT code for the band gap and the permittivities, and pydefect 0.10.1 for the correction", "known_error": "This sort of defect wasn't checked systematically, but donors' levels deeper than 0.1 eV were 0.3 eV from measured ones on average, and anion vacancies' 0.5 eV."}, "notes": ["Charges from +2 to −2 were calculated, in a supercell of 60 atoms whose images lie 9.5 Å apart. There, at one mean-value k-point, away from Γ, VASP relaxed 16 defect structures with PBEsol, and then, with r²SCAN, the best at each charge that the defect held. A relaxation stops, often at its first step in the second functional, once it is predicted to gain under 4 meV more in the first or 8 meV in the second, and that gain is counted. One that runs out of steps may have up to 50 meV left. The size correction (after Kumagai and Oba) uses a static permittivity of 6.8 to 7.3 by axis.", "Each charge's spin was chosen at a k-point that splits degenerate levels, and in PBEsol unless another came close there, so a higher one may be the true one. Only its likeliest places were calculated, so a lower one may have been missed. Only the nearest neighbours are listed, so longer bonds may be left out.", "The remaining notes are on the crystal's structure and ground state.", "The gap in r²SCAN is typically 20 to 30% too narrow, by our tests."], "caution": "Some of these results are doubtful; see the notes after them.", "structure": {"cell": {"a": 7.075, "b": 7.32, "c": 7.925, "alpha": 103.42, "beta": 95.33, "gamma": 90.05}, "sites": [["Ca", "2i", 0.0289, 0.2509, 0.0054], ["Ca", "2i", 0.2602, 0.9235, 0.6996], ["Ca", "2i", 0.2633, 0.4293, 0.7039], ["Si", "2i", 0.2302, 0.5462, 0.3152], ["Si", "2i", 0.2308, 0.1119, 0.3149], ["Si", "2i", 0.4434, 0.7763, 0.103], ["O", "2i", 0.0346, 0.5634, 0.1983], ["O", "2i", 0.0357, 0.036, 0.1963], ["O", "2i", 0.2348, 0.1266, 0.5183], ["O", "2i", 0.2358, 0.6328, 0.5199], ["O", "2i", 0.2724, 0.3208, 0.2801], ["O", "2i", 0.2998, 0.731, 0.9288], ["O", "2i", 0.3298, 0.2267, 0.9021], ["O", "2i", 0.4063, 0.6293, 0.2296], ["O", "2i", 0.4075, 0.9877, 0.2273]], "relaxed_in": "r²SCAN", "starting_structure": "a measured one from the Crystallography Open Database"}, "values": {"host_band_gap_eV": 6.66, "stable_charges": [2, 1, 0, -2], "transition_levels": [{"charges": "+2/+1", "above_valence_band_eV": 0.59, "below_conduction_band_eV": 6.07}, {"charges": "+1/0", "above_valence_band_eV": 1.19, "below_conduction_band_eV": 5.47}, {"charges": "0/-2", "above_valence_band_eV": 3.32, "below_conduction_band_eV": 3.34}]}, "ground_state": {"method": "r²SCAN", "program": "our DFT code", "energy_above_hull_meV_per_atom": 0, "magnetic_order": "none"}, "notes_on_the_results": {"notes": ["VASP then ran HSE06 on five of the defect's structures and on the perfect cell, with the atoms held. Those are the states that were stable in r²SCAN or might become so, and the hybrid hasn't tested any other charge. The valence-band top is the perfect cell's highest level, moved by r²SCAN's step from its k-point to the true top, and the gap of 6.7 eV is HSE06's by our DFT code.", "As the Fermi level rises through the gap, the defect's charge goes from +2 to +1, then 0, then −2. (+2/+1) lies 0.59 eV above the valence-band top and 6.07 eV below the conduction-band bottom. (+1/0) lies 1.19 eV above the valence-band top and 5.47 eV below the conduction-band bottom. (0/−2) lies 3.32 eV above the valence-band top and 3.34 eV below the conduction-band bottom. It takes more than one electron at once (negative U), and there the charge −1 lies 0.44 eV higher.", "Counting from the valence-band top, the study from r²SCAN's energies, in the same gap, has (+2/+1) at 0.43 eV; (+1/0) at 1.19 eV; (0/−2) at 3.28 eV.", "At a charge of −2, it has 2 Si at 1.76 Å and 1 Ca at 2.35 Å. At a charge of 0, it has 1 O at 1.53 Å. At a charge of +1, with one unpaired electron and 64% of the atoms' spin on one O, it has 1 O at 1.39 Å. At a charge of +2, it has 2 O at 1.49 Å, and 2 O atoms have moved 0.7 to 0.8 Å off their sites.", "At a charge of +2, HSE06 leaves a force of 1.5 eV/Å, net of any in the perfect cell, on an atom, so that state might gain up to some tenths of an eV by relaxing.", "In the study in r²SCAN, the last hole at a charge of +2 and +1 is bound hardly more deeply, if at all, than one that traps itself in the perfect crystal, which gains 1.13 eV with its self-interaction avoided. So it may belong or pass to the host, and those charges may not be stable. HSE06 often makes so wide a gap too narrow, by a few tenths of an eV or, in the widest, by over 2 eV, so levels may lie further from one edge or both than is given, and one just inside the true gap may be missed."]}, "run_times": {"this_property": ["Our DFT code, r²SCAN single point (30 atoms, 24 k-points): 17 s on 4 vCPUs (AMD EPYC).", "Our DFT code, HSE06 single point with band energies (30 atoms, 18 k-points, bands at 1 k-point): 2.3 min on 16 vCPUs (AMD EPYC).", "Our DFT code, r²SCAN single point with band energies (30 atoms, 48 k-points, bands at 4 k-points): 10 s on 16 vCPUs (AMD EPYC).", "Our DFT code, r²SCAN DFPT Γ-point phonons, permittivity and Born charges with their ground state (30 atoms, 24 k-points, further k-points of its own for the field's response): 79 s on 16 vCPUs (Intel Xeon).", "pydefect, finite-size charge corrections, 20 runs: 2 to 6 s each on 4 vCPUs, summing to 50 s.", "Its runs, timed or not, include those on the perfect crystal, and the semilocal search for the defect's structures."]}}